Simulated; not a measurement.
{"formula": "HfCrAs2", "space_group": "P-3m1", "property": "electric field gradients and quadrupole couplings", "method": {"name": "r²SCAN", "program": "dft", "known_error": "In our tests on 74 crystals, none a known magnet or with a U, 83 quadrupole couplings lay typically 10% from the measured ones, but small ones can be far off, and in four salts with nearly degenerate d orbitals Fe's Mössbauer splittings were mostly 1.6 to 3 times too large."}, "notes": ["The gradients are for atoms at rest. Vzz is the tensor's principal value of largest size. A coupling is the size of eQVzz/h, for the isotope's tabulated quadrupole moment Q (Stone, IAEA, INDC(NDS)-0833, 2021).", "Spin–orbit coupling is left out, which can move the gradients at and beside Hf. In our tests it moved some heavy elements' by next to nothing, and Bi's in Bi₂Se₃ by over half.", "The gradients are those of the magnetic state, whose order, uneven filling of the orbitals or slight distortion can give a site a gradient or an asymmetry that the structure's symmetry forbids. Where it makes a site's atoms differ, the largest is given. An NQR line leaves out the hyperfine field of that order, which would split it.", "The remaining notes are on the crystal's structure and ground state.", "r²SCAN can give a metal moments that are too large, or that the real one lacks, and can choose the wrong order."], "caution": "Some of these results are doubtful; see the notes after them.", "values": {"sites": {"Hf": {"Vzz_1e21_V_per_m2": -17.2, "asymmetry": 0.0, "isotope": "177Hf", "quadrupole_coupling_size_MHz": 1404, "highest_NQR_line_MHz": 301}, "Cr": {"Vzz_1e21_V_per_m2": -1.54, "asymmetry": 0.0, "isotope": "53Cr", "quadrupole_coupling_size_MHz": 5.57, "highest_NQR_line_MHz": 2.79}, "As": {"Vzz_1e21_V_per_m2": 1.36, "asymmetry": 0.0, "Vzz_axis": "along c", "isotope": "75As", "quadrupole_coupling_size_MHz": 10.2, "highest_NQR_line_MHz": 5.1}}}, "structure": {"cell": {"a": 3.708, "c": 6.211}, "sites": [["Hf", "1a", 0, 0, 0], ["Cr", "1b", 0, 0, 0.5], ["As", "2d", "1/3", "2/3", 0.2709]], "relaxed_in": "r²SCAN", "starting_structure": "a guess, made by putting other elements into another crystal's structure, and relaxing or resizing it with learned potentials"}, "ground_state": {"method": "r²SCAN", "program": "dft", "energy_above_hull_meV_per_atom": 0, "magnetic_order": "antiferromagnetic"}, "notes_on_the_results": {"notes": ["By Löwdin's projections, As's p orbital along the axis of Vzz holds 1.30 electrons, and the two across it 1.29 each on average. These counts move charge from anions to cations, so they compare only between sites with like neighbours, and to about 0.03 electron. In our tests an imbalance of under 0.2 electron followed the gradient poorly.", "At Hf and Cr, a coarser mesh of k-points may change the gradient by up to a quarter, or by 0.04 × 10²¹ V/m² where it is small."]}, "run_times": {"this_property": ["r²SCAN single point with electric field gradients, 2 runs (8 atoms, spin-polarised): 21 s (1,445 k-points) and 37 s (3,388 k-points) on 16 vCPUs (AMD EPYC).", "r²SCAN single point (8 atoms, 1,800 k-points, spin-polarised): 41 s on 16 vCPUs (AMD EPYC).", "Together these used 26 vCPU-minutes."]}}